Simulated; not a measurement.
{"formula": "Sc2PtAg", "space_group": "Fm-3m", "property": "relaxed structure and formation energy", "method": {"name": "r²SCAN", "program": "dft", "known_error": "On alloys and other crystals with few anions or none in our tests, it missed measured formation enthalpies by 0.05 eV per atom and volumes by 1.5% on average. Its competing phases and elements may have used any of our builds. Put on one zero, their energies agreed within 0.13 meV per atom in nine of ten, but about one magnetic run in fifty ended in another state."}, "notes": ["A learned potential took the relaxation's first steps, and DFT finished it. No distortion of lower symmetry was looked for, except any that an order of spins or orbitals brings, so the crystal may be unstable against one.", "The values with spin–orbit coupling rest on a further run, with no atom moved. All the others leave it out.", "The hull is built from a list of measured and predicted phases of these elements, in the same method. Most of those were relaxed by a learned potential and then loosely by DFT, which in a few left the potential's cell as it was.", "In our tests the cohesive energies of 22 transition metals missed by 0.4 eV per atom on average, and a compound carries its elements' errors in proportion.", "The states at the Fermi level are averaged over about 0.1 eV.", "The formation energy is relative to hcp Sc (ferromagnetic in r²SCAN, unlike the real metal; the moments lower that metal by about 40 meV per Sc atom), fcc Pt and fcc Ag.", "Our list of phases has no other structure of this formula, so none was compared.", "The relaxed crystal is itself among the listed phases, one from the Materials Project."], "values": {"formation_energy_eV_per_atom": -0.816, "energy_above_hull_meV_per_atom": 16, "cohesive_energy_eV_per_atom": 4.97, "band_gap_eV": 0.0, "states_at_fermi_level_per_eV_per_atom": 0.62, "unenhanced_sommerfeld_coefficient_mJ_per_K2_per_mol_of_atoms": 1.47, "density_g_per_cm3": 8.78, "volume_Å3_per_atom": 18.58, "magnetic_order": "none", "formation_energy_with_spin_orbit_eV_per_atom": -0.812, "band_gap_with_spin_orbit_eV": 0.0, "states_at_fermi_level_with_spin_orbit_per_eV_per_atom": 0.58, "dimensions_of_bonding": 3, "is_polar": false, "nearest_neighbours_Å": {"Sc–Ag": 2.89, "Sc–Pt": 2.89}, "neighbours": {"Sc": "4 Pt at 2.89 Å, 4 Ag at 2.89 Å and 6 Sc at 3.34 Å", "Pt": "8 Sc at 2.89 Å and 6 Ag at 3.34 Å", "Ag": "8 Sc at 2.89 Å and 6 Pt at 3.34 Å"}, "lowest_mixture_of_other_formulas": [{"formula": "Sc3Pt2", "space_group": "P-3m1", "share_of_atoms": 0.625, "formation_energy_eV_per_atom": -1.157, "structure_is_from": "OQMD"}, {"formula": "ScAg2", "space_group": "I4/mmm", "share_of_atoms": 0.375, "formation_energy_eV_per_atom": -0.292, "structure_is_from": "the Materials Project"}], "energy_above_that_mixture_meV_per_atom": 16}, "structure": {"cell": {"a": 6.674}, "sites": [["Sc", "8c", 0.25, 0.25, 0.25], ["Pt", "4a", 0, 0, 0], ["Ag", "4b", 0.5, 0.5, 0.5]], "relaxed_in": "r²SCAN", "before_relaxation": {"source": "a calculated one from the Alexandria database", "space_group": "Fm-3m", "cell": {"a": 6.708}, "sites": [["Sc", "8c", 0.25, 0.25, 0.25], ["Pt", "4a", 0, 0, 0], ["Ag", "4b", 0.5, 0.5, 0.5]]}}, "notes_on_the_results": {"notes": ["No lower state came from starting with parallel or opposed spins."]}, "run_times": {"relaxation_and_ground_state": ["The learned potential PET-MAD, first guess at the structure, which DFT may not use (4 atoms): 11 s on 4 vCPUs (AMD EPYC).", "r²SCAN single point, 11 runs: from 4 s (4 atoms, 432 k-points, light settings) to 14 s (8 atoms, 256 k-points, spin-polarised, light settings) on 4 vCPUs (AMD EPYC), summing to 93 s.", "r²SCAN relaxation, 2 runs (4 atoms, 4 steps): 5 s (8×8×8 k-mesh) and 11 s (14×14×14 k-mesh) on 4 vCPUs (AMD EPYC).", "r²SCAN single point with band energies (4 atoms, 9×9×9 k-mesh, bands at 108 k-points): 9 s on 4 vCPUs (AMD EPYC).", "r²SCAN single point with density of states (4 atoms, 12×12×12 k-mesh): 11 s on 4 vCPUs (AMD EPYC).", "r²SCAN+SOC single point with density of states (4 atoms, 12×12×12 k-mesh): 11 s on 16 vCPUs (AMD EPYC).", "Together these used 12 vCPU-minutes."]}}